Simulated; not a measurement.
{"formula": "Cu2MgGeSe4", "space_group": "I-42m", "property": "dielectric response", "method": {"name": "r²SCAN perturbation theory, at 0 K", "program": "dft"}, "notes": ["In our tests on crystals that have gaps under 1.5 eV and no Pb or Bi, the electronic permittivity was up to 40% off.", "Our six compounds of Cu had electronic permittivities 15 to 38% too high.", "The indices and the reflectance, at normal incidence, hold well below the gap and above the vibrations, and the polarisability is by Clausius and Mossotti's relation. A single permittivity is a mean over directions, and the single index and the reflectance follow from the mean electronic permittivity. The principal indices are listed lowest first, and the birefringence is their spread.", "Tensors have x along a and y in the plane of a and b, and a Born tensor is that of the atom at its site's listed position, with a row for each direction of the field.", "The listed frequencies are harmonic, at Γ and transverse, with each degenerate set given once. Stability away from Γ wasn't calculated.", "The static permittivity is for a cell that keeps its shape, so it leaves out any part from a piezoelectric strain.", "The remaining notes are on the crystal's structure and ground state.", "r²SCAN puts Cu's and Ag's filled d levels too high, so such a compound's gap is typically 0.6 to 1.1 eV too narrow, and can close."], "caution": "Some of these results are doubtful; see the notes after them.", "values": {"static_permittivity": 11.6, "electronic_permittivity": 9.51, "ionic_permittivity": 2.06, "refractive_index": 3.08, "principal_refractive_indices": [3.003, 3.003, 3.242], "birefringence": 0.239, "reflectance_below_the_gap": 0.26, "electronic_polarisability_Å3_per_formula_unit": 31.9, "static_permittivity_tensor": [[11.3, 0, 0], [0, 11.3, 0], [0, 0, 12.1]], "electronic_permittivity_tensor": [[9.02, 0, 0], [0, 9.02, 0], [0, 0, 10.5]], "born_charges_e": [{"site": "Cu", "mean": 0.89, "tensor": [[0.98, -0.38, 0], [0.38, 0.98, 0], [0, 0, 0.71]]}, {"site": "Mg", "mean": 2.1, "tensor": [[2.38, 0, 0], [0, 2.38, 0], [0, 0, 1.55]]}, {"site": "Ge", "mean": 2.61, "tensor": [[2.36, 0, 0], [0, 2.36, 0], [0, 0, 3.12]]}, {"site": "Se", "mean": -1.62, "tensor": [[-1.67, -0.55, -0.17], [-0.55, -1.67, -0.17], [0.29, 0.29, -1.52]]}], "infrared_active_frequencies_cm-1": [60, 92, 105, 146, 166, 187, 251, 257, 267, 290], "permittivity_that_each_adds": [0.0, 0.0, 0.0, 0.12, 0.01, 0.38, 0.49, 0.11, 0.65, 0.28], "other_optical_frequencies_cm-1": [68, 172, 173, 191, 204], "highest_polar_longitudinal_frequency_cm-1": 303}, "structure": {"cell": {"a": 5.72, "c": 11.06}, "sites": [["Cu", "4d", 0, 0.5, 0.25], ["Mg", "2a", 0, 0, 0], ["Ge", "2b", 0, 0, 0.5], ["Se", "8i", 0.2357, 0.2357, 0.3678]], "relaxed_in": "r²SCAN", "starting_structure": "a calculated one, made by putting other elements into a structure from the Materials Project or the Crystallography Open Database and relaxing it with the learned potential PET-OMat"}, "ground_state": {"method": "r²SCAN", "program": "dft", "energy_above_hull_meV_per_atom": 18, "magnetic_order": "none"}, "notes_on_the_results": {"notes": ["The k-mesh may be coarse for the vibrations. It wasn't refined further, since a small error in their forces would change the static permittivity by under 4%.", "The least direct gap is only 0.46 eV in r²SCAN, whose gaps are usually too narrow, so the electronic permittivity and the figures that follow from it may be too large. In our tests r²SCAN's ε∞ was 7% above measurement in GaAs, but 29% in Cu₂O, whose band edge has d states.", "Of the 2.06 that the ions add to the mean permittivity, 0.65 comes from the vibration at 267 cm⁻¹ (kinetic energy 81% Mg and 17% Se), 0.49 from that at 251 cm⁻¹ (56% Ge and 44% Se) and 0.38 from that at 187 cm⁻¹ (56% Se and 43% Cu). The lowest vibration that adds 0.1 or more is at 146 cm⁻¹ (76% Cu and 20% Se), and adds 0.12. The polar vibrations' mean frequency, weighted by what each adds and taken over inverse squares, is 229 cm⁻¹.", "The lowest optical vibration's kinetic energy is 51% Se and 32% Cu, and the highest one's 64% Mg, 20% Se and 16% Ge."], "on_the_method": {"known_error": "In our tests against measurements, in r²SCAN, electronic permittivities over 5, in transition metals' compounds, were typically 16% too high (12 crystals), and static ones under 20 in those compounds were 13% off (10, mostly measured at room temperature)."}}, "run_times": {"this_property": ["r²SCAN DFPT Γ-point phonons, permittivity and Born charges with their ground state (8 atoms, 200 k-points, further k-points of its own for the field's response): 68 s on 16 vCPUs (AMD EPYC)."]}}